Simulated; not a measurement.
{"formula": "ScMn10Si2", "space_group": "Cmcm", "property": "orbital make-up of the electronic states", "method": {"name": "r²SCAN, with Löwdin's projections of the states", "program": "our DFT code", "known_error": "In our tests on 61 crystals, our DFT code and VASP agreed within 0.05 eV on a centre and 1 point on a share nine times in ten, but another choice of orbitals often changes a share by 10 to 60% of itself, and typically moves a centre by 0.1 eV, or by 0.3 for an early metal's d and 0.7 for a metal's p."}, "notes": ["Our DFT code projects the states on free atoms' orbitals, made orthogonal by Löwdin's method, and our own script averages over energy, so counts and shares are approximate.", "A shell's centre is the mean energy of the middle 80% of its filled states, over all its element's atoms, and its marks are the means around their 10% and 90% points. Its count includes its share of the bonds, so a formally empty shell has one too.", "Energies are from the Fermi level, and states are counted down to −12 eV, or −17 for Sc 3d and Si 3p. A shell may have gaps between its marks, so its centre is a mean and needn't be a level. Weight in a distant band can pull a mark far out, and the centre too.", "Densities of states are of both spins, and are converged to about 5%, except beside narrow peaks and in dips. Those at the Fermi level are averaged over about 0.1 eV, so beside a steep edge they take in its tail.", "The rest of the states lies in shells that aren't named, such as most elements' outer s, or in no orbital, as between the atoms. Most metals' empty p shells aren't projected on, so their neighbours' counts and shares take in part of that weight.", "The d shell of Sc is wide enough to take in part of the neighbours' states, so its weight in the filled states and at the Fermi level can be too high.", "The remaining notes are on the crystal's structure and ground state.", "r²SCAN can give a metal moments that are too large, or that the real one lacks, and can choose the wrong order.", "r²SCAN's large moments on Mn made several metals' volumes over 5% too large in our tests."], "caution": "The crystal's structure or ground state is in some doubt; see the notes after the results.", "structure": {"cell": {"a": 8.731, "b": 9.869, "c": 8.48}, "sites": [["Sc", "4c", 0, 0.1157, 0.25], ["Mn", "8e", 0.2254, 0, 0], ["Mn", "8f", 0, 0.1516, 0.5946], ["Mn", "8f", 0, 0.385, 0.0747], ["Mn", "8g", 0.14, 0.6243, 0.25], ["Mn", "8g", 0.2603, 0.871, 0.25], ["Si", "8d", 0.25, 0.25, 0]], "relaxed_in": "r²SCAN", "starting_structure": "a calculated one from the Alexandria database"}, "values": {"filled_shells": {"Sc 3d": {"electrons_per_atom": 1.9, "centre_eV": -2.0, "lower_mark_eV": -4.8, "upper_mark_eV": -0.3}, "Mn 3d": {"electrons_per_atom": 5.7, "centre_eV": -2.87, "lower_mark_eV": -4.4, "upper_mark_eV": -0.9}, "Si 3p": {"electrons_per_atom": 3.5, "centre_eV": -4.09, "lower_mark_eV": -6.2, "upper_mark_eV": -1.2}}, "states_at_the_fermi_level_per_eV_per_atom": 0.74, "mean_states_per_eV_per_atom_in_ranges_from_the_fermi_level": {"−1.5 to 0 eV": 0.73, "−0.3 to 0 eV": 0.65, "0 to 0.3 eV": 0.7, "0 to 1.5 eV": 0.96}, "shares_at_the_fermi_level_percent": {"Mn 3d": 71, "Sc 3d": 9, "Si 3p": 4, "the rest": 17}, "states_at_the_fermi_level_per_eV_per_atom_of_its_element": {"Sc 3d": 0.84, "Mn 3d": 0.69, "Si 3p": 0.18}}, "ground_state": {"method": "r²SCAN", "program": "our DFT code", "energy_above_hull_meV_per_atom": 49, "magnetic_order": "ferrimagnetic", "kind_of_order_is_decided_in_this_method": false}, "notes_on_the_results": {"notes": ["Within 1.5 eV of the Fermi level the density of states, per eV and atom and averaged over about 0.1 eV, is highest (1.24) at the upper end of that range. Within 1.5 eV of the Fermi level it is lowest (0.57) at −0.25 eV.", "The remaining notes are on the crystal's structure and ground state.", "The magnetic order is undecided, since the runs disagree on how the lowest states rank.", "In its magnetic order, a distortion shifts atoms by up to 0.06 Å, which is averaged out in the structure that is given."]}, "run_times": {"this_property": ["Our DFT code, r²SCAN single point with density of states (26 atoms, 180 k-points, 800-point k-mesh for the density of states, spin-polarised): 7.1 min on 16 vCPUs (Intel Xeon)."]}}